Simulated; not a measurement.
{"formula": "KNaNdTaO5", "space_group": "P4/nmm", "property": "electronic permittivity and Born charges", "method": {"name": "HSE06 perturbation theory, with the ions held, on the structure from r²SCAN", "program": "our DFT code", "known_error": "In our tests of HSE06 on 19 crystals without moments, the electronic permittivity was typically 2% from the measured one, and at worst 35% too low, but no tested crystal had 4f in the core."}, "notes": ["The indices and the reflectance, at normal incidence, hold well below the gap and above the vibrations, and the polarisability is by Clausius and Mossotti's relation. A single permittivity is a mean over directions, and the single index and the reflectance follow from the mean electronic permittivity. The principal indices are listed lowest first, and the birefringence is their spread.", "Tensors have x along a and y in the plane of a and b, and a Born tensor is that of the atom at its site's listed position, with a row for each direction of the field. An element's sites are numbered in the structure's order.", "The structure's stability wasn't tested in HSE06.", "The values leave out spin–orbit coupling.", "The remaining notes are on the crystal's structure and ground state.", "Nd is calculated as trivalent, with its 4f electrons held in the core, so their moment and levels are left out. Its PAW file is pslibrary's, regenerated with an added f projector that was set by agreement with VASP.", "The gap in r²SCAN is usually too narrow, but the 4f levels that are left out, above all Pr's and Tb's, can really lie inside a wide gap, and make the real one narrower still.", "The ground state's values with spin–orbit coupling are our DFT code's without it, plus the changes that VASP finds in r²SCAN, since our DFT code can't add it with our PAW files that hold 4f electrons in the core."], "structure": {"origin_choice": 2, "cell": {"a": 5.742, "c": 8.246}, "sites": [["K", "2a", 0.75, 0.25, 0], ["Na", "2c", 0.25, 0.25, 0.2409], ["Nd", "2b", 0.75, 0.25, 0.5], ["Ta", "2c", 0.25, 0.25, 0.7431], ["O", "2c", 0.25, 0.25, 0.9664], ["O", "8j", 0.0201, 0.0201, 0.6726]], "relaxed_in": "r²SCAN", "starting_structure": "a calculated one from the Materials Project"}, "values": {"electronic_permittivity": 3.11, "refractive_index": 1.76, "principal_refractive_indices": [1.734, 1.778, 1.778], "birefringence": 0.044, "reflectance_below_the_gap": 0.076, "electronic_polarisability_Å3_per_formula_unit": 13.4, "electronic_permittivity_tensor": [[3.16, 0, 0], [0, 3.16, 0], [0, 0, 3.01]], "born_charges_e": [{"site": "K", "mean": 1.23, "tensor": [[1.18, 0, 0], [0, 1.18, 0], [0, 0, 1.32]]}, {"site": "Na", "mean": 1.19, "tensor": [[1.2, 0, 0], [0, 1.2, 0], [0, 0, 1.18]]}, {"site": "Nd", "mean": 3.79, "tensor": [[3.99, 0, 0], [0, 3.99, 0], [0, 0, 3.4]]}, {"site": "Ta", "mean": 4.25, "tensor": [[4.68, 0, 0], [0, 4.68, 0], [0, 0, 3.41]]}, {"site": "O1", "mean": -1.8, "tensor": [[-1.13, 0, 0], [0, -1.13, 0], [0, 0, -3.14]]}, {"site": "O2", "mean": -2.17, "tensor": [[-2.48, -0.26, -0.58], [-0.26, -2.48, -0.58], [-0.33, -0.33, -1.54]]}]}, "ground_state": {"method": "r²SCAN", "program": "our DFT code", "energy_above_hull_meV_per_atom": 0, "magnetic_order_without_4f_moments": "none"}, "run_times": {"this_property": ["Our DFT code, HSE06 single point (18 atoms, 8 k-points): 24 s on 16 vCPUs (AMD EPYC).", "Our DFT code, HSE06 DFPT permittivity and Born charges with their ground state (18 atoms, 8 k-points): 2.1 min on 16 vCPUs (AMD EPYC).", "Together these used 40 vCPU-minutes."]}}